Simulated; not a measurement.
{"formula": "MgPt8In2", "space_group": "Immm", "property": "orbital make-up of the electronic states", "method": {"name": "r²SCAN, with Löwdin's projections of the states", "program": "our DFT code", "known_error": "In our tests on 61 crystals, our DFT code and VASP agreed within 0.05 eV on a centre and 1 point on a share nine times in ten, but another choice of orbitals often changes a share by 10 to 60% of itself, and typically moves a centre by 0.1 eV, or by 0.3 for an early metal's d and 0.7 for a metal's p."}, "notes": ["Our DFT code projects the states on free atoms' orbitals, made orthogonal by Löwdin's method, and our own script averages over energy, so counts and shares are approximate.", "A shell's centre is the mean energy of the middle 80% of its filled states, over all its element's atoms, and its marks are the means around their 10% and 90% points. Its count includes its share of the bonds, so a formally empty shell has one too.", "Energies are from the Fermi level, and states are counted down to −12 eV, or −17 for In 5s and In 5p. A shell may have gaps between its marks, so its centre is a mean and needn't be a level. Weight in a distant band can pull a mark far out, and the centre too.", "Densities of states are of both spins, and are converged to about 5%, except beside narrow peaks and in dips. Those at the Fermi level are averaged over about 0.1 eV, so beside a steep edge they take in its tail.", "The rest of the states lies in shells that aren't named, such as most elements' outer s, or in no orbital, as between the atoms. Most metals' empty p shells aren't projected on, so their neighbours' counts and shares take in part of that weight.", "These states are calculated without spin–orbit coupling, which would split In 5p and Pt 5d."], "structure": {"cell": {"a": 3.884, "b": 8.014, "c": 11.869}, "sites": [["Mg", "2a", 0, 0, 0], ["Pt", "4h", 0, 0.2615, 0.5], ["Pt", "4j", 0.5, 0, 0.1704], ["Pt", "8l", 0, 0.2487, 0.1661], ["In", "4i", 0, 0, 0.3524]], "relaxed_in": "r²SCAN", "starting_structure": "a calculated one from the Alexandria database"}, "values": {"filled_shells": {"Pt 5d": {"electrons_per_atom": 9.0, "centre_eV": -3.13, "lower_mark_eV": -5.4, "upper_mark_eV": -1.0}, "In 5s": {"electrons_per_atom": 1.2, "centre_eV": -6.27, "lower_mark_eV": -8.7, "upper_mark_eV": -1.6}, "In 5p": {"electrons_per_atom": 2.1, "centre_eV": -4.03, "lower_mark_eV": -7.3, "upper_mark_eV": -0.8}}, "states_at_the_fermi_level_per_eV_per_atom": 0.73, "mean_states_per_eV_per_atom_in_ranges_from_the_fermi_level": {"−1.5 to 0 eV": 0.94, "−0.3 to 0 eV": 0.81, "0 to 0.3 eV": 0.56, "0 to 1.5 eV": 0.36}, "shares_at_the_fermi_level_percent": {"Pt 5d": 81, "In 5p": 6, "In 5s": 1, "the rest": 12}, "states_at_the_fermi_level_per_eV_per_atom_of_its_element": {"Pt 5d": 0.82, "In 5s": 0.049, "In 5p": 0.24}}, "ground_state": {"method": "r²SCAN", "program": "our DFT code", "energy_above_hull_meV_per_atom": 69, "magnetic_order": "none"}, "notes_on_the_results": {"notes": ["Within 1.5 eV of the Fermi level the density of states, per eV and atom and averaged over about 0.1 eV, is highest (1.62) at the lower end of that range. Within 1.5 eV of the Fermi level it is lowest (0.27) at +1.20 eV."]}, "run_times": {"this_property": ["Our DFT code, r²SCAN single point with density of states (11 atoms, 10×10×10 k-mesh, 19×19×19 k-mesh for the density of states): 3.2 min on 16 vCPUs (Intel Xeon)."]}}